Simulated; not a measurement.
{"formula": "NaPdTeO6", "space_group": "P-31c", "property": "orbital make-up of the electronic states", "method": {"name": "r²SCAN, with Löwdin's projections of the states", "program": "our DFT code", "known_error": "In our tests on 61 crystals, our DFT code and VASP agreed within 0.05 eV on a centre and 1 point on a share nine times in ten, but another choice of orbitals often changes a share by 10 to 60% of itself, and typically moves a centre by 0.1 eV, or by 0.3 for an early metal's d and 0.7 for a metal's p."}, "notes": ["Our DFT code projects the states on free atoms' orbitals, made orthogonal by Löwdin's method, and our own script averages over energy, so counts and shares are approximate.", "A shell's centre is the mean energy of the middle 80% of its filled states, over all its element's atoms, and its marks are the means around their 10% and 90% points. Its count includes its share of the bonds, so a formally empty shell has one too.", "What a shell has below the lowest energy that is counted, as in the 2s bands of N, O and F, is left out, so its count can be short.", "Energies are from the Fermi level, and states are counted down to −12 eV, or −17 for Te 5s. A shell may have gaps between its marks, so its centre is a mean and needn't be a level. Weight in a distant band can pull a mark far out, and the centre too.", "Densities of states are of both spins, and are converged to about 5%, except beside narrow peaks and in dips. Those at the Fermi level are averaged over about 0.1 eV, so beside a steep edge they take in its tail.", "The rest of the states lies in shells that aren't named, such as most elements' outer s, or in no orbital, as between the atoms. Most metals' empty p shells aren't projected on, so their neighbours' counts and shares take in part of that weight.", "These states are calculated without spin–orbit coupling, which would split Te 5p.", "The remaining notes are on the crystal's structure and ground state.", "Without a U, r²SCAN can turn an insulating oxide or halide with moments into a metal.", "r²SCAN can give a metal moments that are too large, or that the real one lacks, and can choose the wrong order."], "caution": "The crystal's structure or ground state is in some doubt; see the notes after the results.", "structure": {"cell": {"a": 5.156, "c": 10.122}, "sites": [["Na", "2b", 0, 0, 0], ["Pd", "2c", "1/3", "2/3", 0.25], ["Te", "2d", "2/3", "1/3", 0.25], ["O", "12i", 0.0057, 0.3704, 0.6441]], "relaxed_in": "r²SCAN", "starting_structure": "a calculated one from the Alexandria database"}, "values": {"filled_shells": {"Pd 4d": {"electrons_per_atom": 7.7, "centre_eV": -4.06, "lower_mark_eV": -6.2, "upper_mark_eV": -0.7}, "Te 5s": {"electrons_per_atom": 0.7, "centre_eV": -9.29, "lower_mark_eV": -9.5, "upper_mark_eV": -6.5}, "Te 5p": {"electrons_per_atom": 1.2, "centre_eV": -5.19, "lower_mark_eV": -6.5, "upper_mark_eV": -2.5}, "O 2p": {"electrons_per_atom": 4.8, "centre_eV": -2.55, "lower_mark_eV": -5.8, "upper_mark_eV": -0.6}}, "states_at_the_fermi_level_per_eV_per_atom": 0.5, "mean_states_per_eV_per_atom_in_ranges_from_the_fermi_level": {"−1.5 to 0 eV": 0.89, "−0.3 to 0 eV": 0.5, "0 to 0.3 eV": 0.38, "0 to 1.5 eV": 0.075}, "shares_at_the_fermi_level_percent": {"O 2p": 76, "Pd 4d": 21, "Te 5p": 1, "the rest": 2}, "states_at_the_fermi_level_per_eV_per_atom_of_its_element": {"Pd 4d": 0.97, "Te 5s": 0.005, "Te 5p": 0.025, "O 2p": 0.57}}, "ground_state": {"method": "r²SCAN", "program": "our DFT code", "energy_above_hull_meV_per_atom": 88, "magnetic_order": "ferromagnetic"}, "notes_on_the_results": {"notes": ["Within 1.5 eV of the Fermi level the density of states, per eV and atom and averaged over about 0.1 eV, is highest (1.29) at −1.05 eV. It stays above half of that from −2.03 to −0.88 eV, which reaches beyond those 1.5 eV. Within 1.5 eV of the Fermi level it is lowest (0.000) at +1.25 eV.", "The remaining notes are on the crystal's structure and ground state.", "The Pd ions lie on a symmetry axis and, by a rough count from the net moment, may have their d level partly filled. Uniform strains that split it led to no clearly lower state, but no run started from a Jahn–Teller distortion that alternates from ion to ion. So r²SCAN could have missed a gap that needs such a distortion, or an order of the orbitals or charges."]}, "run_times": {"this_property": ["Our DFT code, r²SCAN single point with density of states (18 atoms, 256 k-points, 1,575-point k-mesh for the density of states, spin-polarised): 67 s on 16 vCPUs (Intel Xeon)."]}}